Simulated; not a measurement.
{"step": "C2H4* → 2 CH2*", "face": "Rh(111)", "about": "Part of a network of reactions for the thermal atomic layer deposition of Rh on itself. The slab was cut from the crystal at rev-vdW-DF2's lattice (a = 3.811 Å), and is 6.6 Å thick, with its lowest 50% of atoms held. In rev-vdW-DF2's tests of this slab with Cl, CO and an adatom, a finer k-mesh than the energies' moved an energy of adsorption by up to 0.01 eV (0.6%), a wider cell (where the site was the same) by 0.04 eV (2.1%), and more held layers by 0.06 eV (3.0%), where the percentages are of those energies' mean size. The clean slab has no moment in rev-vdW-DF2, but r²SCAN+rVV10 has a magnetic state that is 3 meV an atom lower, which isn't used.", "method": "Plane-wave PAW DFT in our DFT code. rev-vdW-DF2 made the structures and vibrations, from starts that learned potentials proposed, and r²SCAN+rVV10, optB88-vdW and RPBE are single points on those structures. optB88-vdW is close kin to rev-vdW-DF2, so their agreement shows little, and RPBE has no dispersion, so it binds large fragments too weakly. A star marks what is adsorbed. Each fragment is alone in its cell on a clean face, where a film that grows is crowded and rough. Energies are electronic, with no zero-point energy unless they say so. The slab is Rh64, with its lowest 32 atoms held, in a cell of 1.01 nm² by 22.5 Å, with a dipole correction. Its k-mesh is 2×2 shifted for structures and 3×3 shifted for energies, which are extrapolated from a Gaussian smearing of 0.2 eV. Each energy had a search for lower electronic states. rev-vdW-DF2's also tested for a magnet, and the other methods have spin only where it found one. Wavenumbers are with the slab held still, so by the reduced mass the stretch of a bond to one of its atoms is too low, by up to about half where that atom is much the lighter. Reactants and products are each at their lowest found, and apart, from runs that aren't among those timed here. Free molecules and solids were relaxed in rev-vdW-DF2 too, in cells and meshes of their own, and each method has one cutoff for them and the slab. Atoms count as bonded within 1.22 times the sum of their covalent radii plus 0.1 Å, and hollows of different stacking aren't told apart.", "search": "The learned potential PET-MAD began 18 scans and 40 guesses with the bonds half made, and refined the lowest, which it also tried at 24 other places. Another learned potential climbed from 32 copies of the lowest tops. DFT tried 1 of the lowest paths, and a lower one may exist. Moves between sites and conformers are taken to be faster than the step. One calculator jumped between all these structures, which is the likely cause of any warning on its trajectory's energy.", "known_errors": ["Against 15 barriers of small molecules on Ru, Rh, Ir and NiAl, derived from measurements (three are those of functionals that match molecular beams, one of them RPBE), the mean absolute error was 0.41 eV (46% of the mean size) in rev-vdW-DF2, 0.50 (55%) in r²SCAN+rVV10, 0.35 (39%) in optB88-vdW and 0.16 (18%) in RPBE. On average rev-vdW-DF2 put the 7 from the gas 0.56 eV (77%) too low, the 5 splittings on the surface 0.29 eV (31%) too low and the 3 recombinations 0.28 eV (22%) too high. In rev-vdW-DF2, 29 differences between them of over 0.2 eV (0.87 on average) were 58% off, and 86% had the right sign. So rev-vdW-DF2 missed our pass mark (0.2 eV and 25%, with differences under 50% off and 85% right in sign). RPBE met it. Trends between faces are barely tested. No measured case had a halogen, a precursor or a large ligand, or was on Mo or a silicide.", "A random 162 steps were searched again on PET-MAD alone, about three times as hard and from another seed. In rev-vdW-DF2 its top was over 0.1 eV lower (about 14% of a typical barrier) in 24, and that much higher in 11. Only 10 of the lower ones were converged saddles that lead to the products, and those were at most 0.5 eV lower.", "As a test of the program alone, VASP made r²SCAN+rVV10 single points on the same structures for 1099 steps of smaller fragments without spin. Its barriers differed from our DFT code's by a mean 0.004 eV (0.6% of their mean size), and by at most 0.03."], "outcome": "The top is a saddle that was converged on DFT's forces, with a negative curvature along its mode. DFT relaxations from its two sides gave the structures before and after it. Those could stop at 0.05 eV/Å, so either may be a shelf and no true minimum.", "top_above_the_reactants_eV": {"rev-vdW-DF2": 1.23, "r²SCAN+rVV10": 1.25, "optB88-vdW": 1.32, "RPBE": 1.39, "range": "0.16 eV, 12% of their mean size (0.09 eV without RPBE)"}, "top_above_the_free_molecule_eV": {"rev-vdW-DF2": -0.03, "r²SCAN+rVV10": -0.24, "optB88-vdW": 0.09, "RPBE": 0.88, "range": "1.12 eV, 361% of their mean size (0.33 eV without RPBE)", "signs": "differ"}, "reaction_energy_eV": {"rev-vdW-DF2": 0.23, "r²SCAN+rVV10": 0.11, "optB88-vdW": 0.42, "RPBE": 0.47, "range": "0.36 eV, 117% of their mean size (0.31 eV without RPBE)", "signs": "agree"}, "rates": {"about": "By transition-state theory, at kT/h over the highest in free energy of the top and the two sides, with no tunnelling, diffusion or count of equivalent paths. Where two fragments meet, a constant is per site, and is to be multiplied by both coverages. The adsorbate's atoms vibrate harmonically on a rigid slab, with imaginary modes and those under 50 cm⁻¹ raised to that, which understates the entropy of what is loosely bound.", "°C": [200, 300, 400], "forward": {"rev-vdW-DF2_zero_point_change_to_the_top_eV": -0.11, "rev-vdW-DF2_prefactor_over_the_top_at_300_°C_per_s": "2.2e+12", "log10_rate_constant_per_s": {"rev-vdW-DF2": [0.4, 2.6, 4.1], "r²SCAN+rVV10": [0.2, 2.4, 3.9], "optB88-vdW": [-0.6, 1.7, 3.4], "RPBE": [-1.3, 1.1, 2.8], "range": [1.7, 1.5, 1.3], "range_without_RPBE": [1.0, 0.9, 0.7]}}, "backward": {"rev-vdW-DF2_zero_point_change_to_the_top_eV": 0.12, "rev-vdW-DF2_prefactor_over_the_top_at_300_°C_per_s": "1.8e+13", "log10_rate_constant_per_s": {"rev-vdW-DF2": [1.3, 3.4, 4.8], "r²SCAN+rVV10": [-0.3, 2.1, 3.8], "optB88-vdW": [2.3, 4.2, 5.6], "RPBE": [2.1, 4.0, 5.4], "range": [2.6, 2.1, 1.8], "range_without_RPBE": [2.6, 2.1, 1.8]}}, "from_the_gas": {"about": "Of an ideal gas that is trapped at every collision, and then either leaves or takes this step, on 15 sites a nm².", "collisions_per_site_and_s_at_10_Pa": [15000.0, 14000.0, 13000.0], "log10_chance_per_collision": {"rev-vdW-DF2": [-2.8, -2.9, -2.9], "r²SCAN+rVV10": [-0.6, -1.0, -1.3], "optB88-vdW": [-4.1, -3.9, -3.8], "RPBE": [-12.5, -10.8, -9.6], "range": [11.9, 9.8, 8.3], "range_without_RPBE": [3.5, 2.9, 2.5]}}}, "in_rev-vdW-DF2": {"apart": {"C2H4*": "C to 1 Rh (×2)", "CH2*": "C to 3 Rh; H to 1 Rh"}, "along_the_path": {"before": {"eV_against_the_top_on_the_structures_mesh": -1.2, "parting_C1–C4_Å": 1.42, "bonded": "C to 1 Rh (×2)"}, "top": {"eV_against_the_top_on_the_structures_mesh": 0.0, "parting_C1–C4_Å": 1.97, "bonded": "C to 2 Rh (×2)"}, "after": {"eV_against_the_top_on_the_structures_mesh": -0.98, "parting_C1–C4_Å": 3.15, "bonded": "C to 3 Rh (×2); H to 1 Rh (×2)"}}, "at_the_top": {"bonds_to_the_slab_Å": {"C1–Rh(s)": [2.07, 2.19], "C4–Rh(s)": [2.06, 2.19]}, "own_bonds_Å": {"C1–H2": 1.1, "C1–H3": 1.1, "C4–H5": 1.1, "C4–H6": 1.1}, "bader_charge_e": -0.3, "bader_charges_e": {"C1": -0.26, "H2": 0.06, "H3": 0.05, "C4": -0.26, "H5": 0.06, "H6": 0.05}, "work_function_eV": {"clean": 5.43, "with_it": 4.92}, "d_band_centre_of_the_bonded_atoms_when_clean_eV": -1.77, "largest_move_of_a_slab_atom_Å": 0.13, "wavenumbers_cm-1": "500i 89 150 235 491 495 585 599 779 842 894 908 1303 1323 2930 2946 3013 3027", "structure_Å": "C1 0.00 0.00 1.75; H2 -0.48 0.85 2.25; H3 0.72 -0.51 2.40; C4 -1.67 -1.05 1.74; H5 -2.23 -0.25 2.25; H6 -1.53 -1.93 2.39; Rh(s) -0.47 -1.13 0.07; Rh(s) 0.88 1.16 0.11; Rh(s) -3.14 -1.14 0.12"}}, "notes": ["No barrier was sought between the gas and its adsorbed state."], "run_times": ["a search for a fragment's poses with the learned potential PET-MAD (70 atoms): 97 s on 16 vCPUs (AMD EPYC).", "a search for a step's saddles with the learned potential PET-MAD (70 atoms): 550 s on 16 vCPUs (AMD EPYC).", "rev-vdW-DF2 search for a saddle and its ends in our DFT code, with the learned potential PET-MAD choosing the steps (70 atoms): 355 s on 16 vCPUs (AMD EPYC).", "rev-vdW-DF2 relaxation of a slab in our DFT code (64 atoms): 27 s on 16 vCPUs (AMD EPYC).", "rev-vdW-DF2 single point on a slab in our DFT code, with a search for lower electronic states, 3 runs (64 to 70 atoms): 21 to 275 s each on 16 vCPUs (AMD EPYC).", "r²SCAN+rVV10 single point on a slab in our DFT code, with a search for lower electronic states, 2 runs (64 to 70 atoms): 103 to 117 s each on 16 vCPUs (AMD EPYC).", "optB88-vdW single point on a slab in our DFT code, with a search for lower electronic states, 2 runs (64 to 70 atoms): 39 to 43 s each on 16 vCPUs (AMD EPYC).", "RPBE single point on a slab in our DFT code, with a search for lower electronic states, 2 runs (64 to 70 atoms): 26 to 29 s each on 16 vCPUs (AMD EPYC).", "searches for saddles and their ends with a learned potential, and not DFT (70 atoms): 11 s on one shared H100.", "rev-vdW-DF2 force constants of an adsorbate by finite differences in our DFT code (70 atoms): 444 s on 16 vCPUs (AMD EPYC)."]}